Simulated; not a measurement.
{"material": "amorphous Hf₉₄Y₆ oxide", "nominal_atomic_percent": {"Hf": 31.65, "O": 66.33, "Y": 2.02}, "how_its_cells_were_made": "The learned potential PET-MAD-S 1.6 cooled 6 melts of about 101 atoms (starting temperature 4400 to 4500 K) at 96 to 300 K/ps, with its pressure corrected to DFT's, to 45% of their starting temperature, and then to 300 K in a few ps. VASP, in r²SCAN+rVV10 without spin, then relaxed each glass's atoms and volume at 0 K. Springs kept the hot anions from pairing. So fast a quench leaves more disorder than a real glass has, and the composition may really crystallise or unmix.", "cell": "Number 6 of 6. One cell's values scatter about the glass's.", "atoms_in_the_cell": {"Hf": 32, "O": 67, "Y": 2}, "structure": {"method": "A learned potential's quench, last relaxed in r²SCAN+rVV10 by our DFT code.", "cubic_cell_side_angstrom": 10.763, "positions_angstrom": {"Hf": [[4.47, 0.85, 8.38], [9.85, 8.48, 6.58], [0.17, 7.61, 1.17], [2.91, 3.58, 7.39], [7.46, 9.98, 2.9], [5.85, 4.62, 7.78], [3.04, 6.29, 10.36], [10.08, 2.24, 1.86], [4.74, 9.25, 4.39], [6.76, 9.06, 7.61], [7.88, 3.73, 4.57], [8.71, 10.59, 10.66], [3.78, 2.66, 0.37], [8.51, 6.57, 9.52], [6.8, 6.7, 5.36], [2.06, 10.19, 6.1], [10.52, 10.35, 3.55], [5.49, 9.41, 10.44], [0.78, 1.35, 8.82], [0.13, 5.04, 6.85], [8.36, 5.59, 2.02], [4.23, 4.46, 4.27], [8.24, 1.12, 7.59], [0.2, 4.29, 10.15], [10.75, 2.38, 5.24], [0.96, 8.72, 9.27], [3.6, 6.8, 7.22], [5.58, 1.65, 5.38], [1.71, 4.68, 2.31], [4.89, 7.2, 2.0], [7.39, 3.38, 10.38], [2.26, 10.13, 1.11]], "O": [[8.45, 1.85, 0.45], [4.77, 7.35, 10.7], [0.27, 2.22, 10.61], [2.0, 5.56, 7.32], [7.28, 10.61, 9.12], [10.23, 1.64, 7.02], [1.13, 0.7, 4.83], [2.62, 7.63, 8.75], [0.9, 3.04, 3.36], [4.16, 4.92, 6.3], [2.41, 5.36, 4.13], [2.55, 0.89, 7.42], [4.94, 2.71, 7.42], [4.82, 9.49, 8.47], [9.55, 1.5, 3.83], [2.3, 4.26, 0.19], [10.02, 7.83, 8.52], [3.7, 0.1, 4.95], [3.48, 3.53, 2.49], [0.94, 8.98, 2.53], [3.09, 8.36, 5.95], [7.38, 2.75, 8.53], [6.53, 5.96, 1.65], [0.0, 6.76, 5.89], [3.75, 2.65, 5.18], [7.59, 2.08, 5.79], [6.06, 0.23, 3.93], [7.18, 8.09, 9.36], [6.2, 8.44, 3.1], [9.69, 0.58, 9.08], [8.08, 5.85, 4.01], [3.3, 1.09, 1.5], [8.1, 7.47, 6.75], [1.0, 3.41, 8.45], [9.66, 4.05, 5.53], [3.19, 2.38, 9.23], [4.9, 0.68, 10.27], [8.47, 3.61, 2.59], [9.01, 7.11, 0.76], [10.72, 4.14, 1.41], [5.97, 3.25, 4.1], [6.97, 4.82, 6.12], [8.48, 9.99, 6.83], [9.18, 10.7, 1.94], [9.84, 5.19, 8.54], [1.77, 10.59, 9.95], [6.0, 0.4, 6.97], [6.99, 5.25, 9.25], [0.5, 9.16, 5.14], [4.0, 5.16, 8.83], [0.79, 6.27, 10.46], [0.87, 0.7, 2.13], [5.62, 6.71, 7.28], [5.56, 3.38, 0.26], [10.33, 9.25, 10.76], [3.21, 6.11, 1.65], [1.41, 3.5, 6.03], [8.84, 4.73, 0.03], [7.07, 9.74, 0.9], [0.71, 9.75, 7.57], [4.22, 9.4, 1.25], [8.87, 9.21, 4.05], [3.5, 8.16, 3.36], [2.0, 8.23, 0.32], [5.98, 8.61, 5.74], [0.35, 6.32, 2.68], [5.23, 6.2, 4.08]], "Y": [[1.57, 7.37, 4.22], [2.65, 1.68, 3.48]]}}, "density": {"method": "The volume that VASP's r²SCAN+rVV10 gave after the learned potential's quench.", "known_error": "It was 4% from the measured density (root mean square) in 45 oxide glasses and dense films.", "g_per_cm3": 9.27}, "thermal_conductivity": {"method": "Calculated by the harmonic theory of Allen and Feldman, in r²SCAN+rVV10 without spin, by our plane-wave PAW DFT code. That relaxed the cell's atoms again at its volume, to 0.003 eV/Å, and found its force constants by perturbation theory, at 500 eV and Γ. They were interpolated to 4×4×4 wavevectors, with the long-ranged forces of the Born charges. A mode's diffusivity sums its couplings to the others by the heat flux, and we gave that sum's delta function a Gaussian's standard deviation of 1.1 meV, which is four spacings of the lower half of the modes. The modes have Bose–Einstein statistics, and the structure is frozen at every temperature. Anharmonicity, the long free paths of sound waves, any electrons' heat and a film's interfaces are left out.", "known_error": "It usually reads low, and it failed its check on films. For about 55 bulk oxide glasses at room temperature, it gave a median 0.8 of the measured value, and 0.65 to 1.1 for eight in ten. About a quarter of those were measured as diffusivities, which we multiplied by our own heat capacities. For 19 oxide and nitride films the median was 0.8 too, but that range was 0.5 to 1.6, and it predicted the changes between one laboratory's films no better than assuming none. In–Zn and In–Ga–Zn oxides read 0.45 to 0.75, and no oxide of Hf or Zr could be checked. Other temperatures are nearly unchecked, and the cold values can be much lower still, as Si₃N₄'s was at 100 K.", "at_300_k_w_per_m_k": 0.856, "along_x_y_and_z_at_300_k_w_per_m_k": [0.828, 0.853, 0.889], "by_temperature_w_per_m_k": {"100 K": 0.411, "150 K": 0.572, "200 K": 0.698, "250 K": 0.79, "300 K": 0.856, "400 K": 0.94, "500 K": 0.986, "600 K": 1.01}}, "dielectric_response": {"method": "Perturbation theory in r²SCAN+rVV10 by our DFT code, on a shifted 2×2×2 mesh, with the ions' part from the harmonic modes at Γ. One soft mode can dominate that part in a cell.", "known_error": "These weren't themselves checked against measurements. In 356 oxide cells both constants were a median 2% above those of a method in VASP, whose static constant erred by about 25% against measured oxides. That one was 1.6 to 1.8 times too high for five of nine films with much La or Zr, and only 0.4 to 0.6 of the four highest measured constants, those of Nb₂O₅, SrTa₂O₆, LaLuO₃ and a bismuth borate.", "electronic_dielectric_constant": 4.38, "static_dielectric_constant": 19.1, "mean_born_charges_e": {"Hf": 4.96, "O": -2.49, "Y": 3.89}}, "notes_on_the_results": {"remarks": ["3 of the 6 melts showed Bragg peaks at first, and ended amorphous only when cooled again, faster."]}, "run_times": ["r²SCAN+rVV10 relaxation, perturbation theory with a field and Allen–Feldman sums in our DFT code (101 atoms): 837 s on 16 vCPUs (AMD EPYC)."]}